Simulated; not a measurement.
{"formula": "CaMg(AsO4)F", "space_group": "C2/c", "property": "point defect", "of": {"defect": "O vacancy", "site": ["O", "8f", 0.179, 0.438, 0.9231]}, "method": {"name": "DD-RSH-CAM supercell at one k-point, with the atoms held where r²SCAN left them after a search in PBEsol, and corrected for its size", "program": "VASP 6.6.1, with our DFT code for the band gap and the permittivities, and pydefect 0.10.1 for the correction", "known_error": "Seven anion vacancies' levels were 0.2 eV from measured ones on average."}, "notes": ["In our tests on nine oxides of Zn, Cd or main-group metals, DD-RSH-CAM's gap was always wider than the measured one, by 0.7 eV on average. So this gap may be too wide, and levels may lie nearer one edge or both than is given.", "The remaining notes are on the crystal's structure and ground state.", "The gap in r²SCAN is typically 20 to 30% too narrow, by our tests."], "caution": "Some of these results are doubtful; see the notes after them.", "values": {"host_band_gap_eV": 8.84, "stable_charges": [2, 0], "further_charges_may_be_stable": true, "transition_levels": [{"charges": "+2/0", "above_valence_band_eV": 4.66, "below_conduction_band_eV": 4.17}]}, "structure": {"cell": {"a": 6.698, "b": 8.944, "c": 7.066, "beta": 113.42}, "sites": [["Ca", "4e", 0, 0.3322, 0.25], ["Mg", "4a", 0, 0, 0], ["As", "4e", 0, 0.6787, 0.25], ["O", "8f", 0.1133, 0.2151, 0.6203], ["O", "8f", 0.179, 0.438, 0.9231], ["F", "4e", 0, 0.0818, 0.25]], "relaxed_in": "r²SCAN", "starting_structure": "a measured one from the Crystallography Open Database"}, "ground_state": {"method": "r²SCAN", "program": "our DFT code", "energy_above_hull_meV_per_atom": 0, "magnetic_order": "none"}, "notes_on_the_results": {"notes": ["Charges from +2 to 0 were calculated, in a supercell of 80 atoms whose images lie 10.0 Å apart. There, at one mean-value k-point, away from Γ, VASP relaxed eight defect structures with PBEsol, and then, with r²SCAN, the best at each charge that the defect held. A relaxation stops, often at its first step in the second functional, once it is predicted to gain under 4 meV more in the first or 8 meV in the second, and that gain is counted. One that runs out of steps may have up to 50 meV left. The size correction (after Kumagai and Oba) uses a static permittivity of 7.9 to 15.1 by axis. Of two sites it is on the one that is lowest at a charge of +2, by 1.11 eV in PBEsol. Its other charges were started only there, and on another site its levels may differ.", "VASP then ran DD-RSH-CAM on three of the defect's structures and on the perfect cell, with the atoms held. Those are the states that were stable in r²SCAN or might become so, and the hybrid hasn't tested any other charge. The valence-band top is the perfect cell's highest level, moved by r²SCAN's step from its k-point to the true top, and the gap of 8.8 eV is DD-RSH-CAM's by our DFT code. DD-RSH-CAM's share of exact exchange falls from 100% at short range to 36% at long range, which is the inverse of the crystal's electronic permittivity, and is half way between at 0.3 Å.", "As the Fermi level rises through the gap, the defect's charge goes from +2 to 0. (+2/0) lies 4.66 eV above the valence-band top and 4.17 eV below the conduction-band bottom. It takes more than one electron at once (negative U), and there the charge +1 lies 0.68 eV higher. No negative state was found to be stable in the gap.", "Counting from the valence-band top, the study from r²SCAN's energies, in HSE06's gap of 6.3 eV, has (+2/0) at 2.68 eV. That puts (+2/0) 3.63 eV below HSE06's conduction-band bottom.", "At a charge of +2, its nearest As (at first 1.69 Å away) moves about 0.85 Å outwards. At a charge of 0, its nearest As (at first 1.69 Å away) moves about 0.3 Å inwards.", "At a charge of 0, DD-RSH-CAM leaves a force of 1.9 eV/Å, net of any in the perfect cell, on an atom, so that state might gain up to some tenths of an eV by relaxing.", "No run was made at a negative charge, since the search stops where PBEsol shows no level of the defect's own for more electrons, so such a state isn't ruled out."]}, "run_times": {"this_property": ["Our DFT code, r²SCAN DFPT permittivity and Born charges with their ground state (16 atoms, 48 k-points, further k-points of its own for the field's response): 12 s on 16 vCPUs (AMD EPYC).", "Our DFT code, RPA@r²SCAN dielectric matrix at one q-point with its ground state (16 atoms, 3 k-points, 810 empty bands, 150 eV screening cutoff): 13 s on 16 vCPUs (AMD EPYC).", "Our DFT code, DD-RSH-CAM single point (16 atoms, 30 k-points): 40 s on 16 vCPUs (AMD EPYC).", "Our DFT code, r²SCAN single point (16 atoms, 48 k-points): 9 s on 4 vCPUs (AMD EPYC).", "Our DFT code, HSE06 single point (16 atoms, 30 k-points): 32 s on 16 vCPUs (AMD EPYC).", "Our DFT code, r²SCAN single point with band energies (16 atoms, 120 k-points, bands at 4 k-points): 16 s on 4 vCPUs (AMD EPYC).", "Our DFT code, r²SCAN DFPT Γ-point phonons, permittivity and Born charges with their ground state (16 atoms, 48 k-points, further k-points of its own for the field's response): 23 s on 16 vCPUs (AMD EPYC).", "pydefect, finite-size charge corrections, 9 runs: 2 to 3 s each on 4 vCPUs, summing to 21 s.", "Its runs, timed or not, include those on the perfect crystal, and the semilocal search for the defect's structures."]}}